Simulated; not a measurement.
{"series": "Loss of Cl from GaClₙH₃₋ₙ as a radical, in the gas", "what_changes": "the number of Cl ligands, n", "about": "These values are gathered from the members' own records, and the series may have further members that aren't given here. A pair of members is compared in the methods that have both. The methods disagree on it if two put it in opposite orders, each by more than any stated margin, and it's otherwise too close to tell if one is within that margin. Signs are counted likewise. A percentage is null where the mean size is within the margin. Agreement between methods doesn't show that they're right.", "quantities": [{"quantity": "the reaction's enthalpy at 298 K, in kJ/mol", "methods_and_checks": ["Single points, in Gaussian bases, on PBE0-D3(BJ) structures, with shared vibrational and spin–orbit terms. CCSD(T) is in a triple-zeta basis, with MP2's correction to quadruple zeta. A member may never have been made. The check that follows covers only the members that are marked as within it. On 36 measured main-group bond enthalpies (nearly all to H, halogens or alkyls, and none of them to Ga or In), ωB97M-V is off by a mean of 10 kJ/mol (3.1%), and passes the marks that were set beforehand."], "members": [{"member": "GaH2Cl", "ωB97M-V": 444.9, "PBE0-D3(BJ)": 440.7, "r²SCAN-D4": 443.1, "ωB97M(2)": 446.4, "CCSD(T)": 443.7}, {"member": "GaHCl2", "ωB97M-V": 421.8, "PBE0-D3(BJ)": 417.0, "r²SCAN-D4": 418.0, "ωB97M(2)": 424.3, "CCSD(T)": 423.0}], "agreement": {"margin": 4.0, "all methods": {"on_each_member's_sign": {"agree": 2, "disagree": 0}, "on_each_pair's_order": {"agree": 1, "disagree": 0}}, "PBE0-D3(BJ) against ωB97M-V": {"on_each_member's_sign": {"agree": 2, "disagree": 0}, "on_each_pair's_order": {"agree": 1, "disagree": 0}, "mean_difference": -4.5, "mean_absolute_difference_as_percent_of_the_mean_size": 1.0, "mean_absolute_difference_in_changes_between_members_as_percent_of_their_mean_size": 2.6}, "r²SCAN-D4 against ωB97M-V": {"on_each_member's_sign": {"agree": 2, "disagree": 0}, "on_each_pair's_order": {"agree": 1, "disagree": 0}, "mean_difference": -2.8, "mean_absolute_difference_as_percent_of_the_mean_size": 0.6, "mean_absolute_difference_in_changes_between_members_as_percent_of_their_mean_size": 8.7}, "ωB97M(2) against ωB97M-V": {"on_each_member's_sign": {"agree": 2, "disagree": 0}, "on_each_pair's_order": {"agree": 1, "disagree": 0}, "mean_difference": 2.0, "mean_absolute_difference_as_percent_of_the_mean_size": 0.5, "mean_absolute_difference_in_changes_between_members_as_percent_of_their_mean_size": 4.3}, "CCSD(T) against ωB97M-V": {"on_each_member's_sign": {"agree": 2, "disagree": 0}, "on_each_pair's_order": {"agree": 1, "disagree": 0}, "mean_difference": 0.0, "mean_absolute_difference_as_percent_of_the_mean_size": 0.3, "mean_absolute_difference_in_changes_between_members_as_percent_of_their_mean_size": 10.4}}}, {"quantity": "the length of the bond that breaks, in Å", "methods_and_checks": ["Relaxed in PBE0-D3(BJ), in the DFT code. On 33 measured gas-phase bond lengths, PBE0-D3(BJ) is off by a mean of 0.009 Å (0.5%), and passes the marks that were set beforehand."], "members": [{"member": "GaH2Cl", "PBE0-D3(BJ)": 2.142}, {"member": "GaHCl2", "PBE0-D3(BJ)": 2.119}]}]}